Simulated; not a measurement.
{"series": "A free film of polar orthorhombic (Pca2₁) ZrO2 with (001) faces, 4 layers of cations thick, at its crystal's own lattice", "what_changes": "what cancels the polarisation's bound charge", "about": "These values are gathered from the members' own records, and the series may have further members that aren't given here. A pair of members is compared in the methods that have both. The methods disagree on it if two put it in opposite orders, each by more than any stated margin, and it's otherwise too close to tell if one is within that margin. Signs are counted likewise. A percentage is null where the mean size is within the margin. Agreement between methods doesn't show that they're right.", "quantities": [{"quantity": "the film's gap, in eV", "methods_and_checks": [{"for": ["nothing"], "about": "Single points, in VASP unless another code is named, on r²SCAN+rVV10 structures that the learned potential PET-MAD searched, at 0 K with static nuclei. One-shot HSE06 is HSE06's energy and levels on r²SCAN+rVV10's orbitals, without self-consistency. The crystals' ionisation energies in HSE06, one-shot or self-consistent, against 9 from photoemission on oxides and GaN: 7% off on average (our mark is 10%), and 3 are too large in size; the changes between them are 71% off (mark 50%), and 24 of 27 go the right way. This missed our marks. A search with twice the effort, from another seed, found a lower form, by over 0.02 J/m², in 0 of 40 bare films that keep their phase. The largest gain was 0.00 J/m², or 0% of their mean surface energy. The records give the forms so found, but a film with no such start may have missed as much. One-shot gaps are wider than self-consistent ones by 10% in TiO2, 32% in CeO2, and within 5% of them in our other compounds that had both."}, {"for": ["1 × (F⁻ added on the polarisation's positive face and O replaced by F on its negative one)"], "about": "Single points, in VASP unless another code is named, on r²SCAN+rVV10 structures that the learned potential PET-MAD searched, at 0 K with static nuclei. One-shot HSE06 is HSE06's energy and levels on r²SCAN+rVV10's orbitals, without self-consistency. The crystals' ionisation energies in HSE06, one-shot or self-consistent, against 9 from photoemission on oxides and GaN: 7% off on average (our mark is 10%), and 3 are too large in size; the changes between them are 71% off (mark 50%), and 24 of 27 go the right way. This missed our marks. A search with twice the effort, from another seed, found a lower form, by over 0.02 J/m², in 3 of 34 films with an ending or moved ions that keep their phase. The largest gain was 0.09 J/m², or 8% of their mean surface energy. The records give the forms so found, but a film with no such start may have missed as much. One-shot gaps are wider than self-consistent ones by 10% in TiO2, 32% in CeO2, and within 5% of them in our other compounds that had both."}, {"for": ["1 × (OH⁻ added on the polarisation's positive face and H⁺ added on its negative one)"], "about": "Single points, in VASP unless another code is named, on r²SCAN+rVV10 structures that the learned potential PET-MAD searched, at 0 K with static nuclei. One-shot HSE06 is HSE06's energy and levels on r²SCAN+rVV10's orbitals, without self-consistency. The crystals' ionisation energies in HSE06, one-shot or self-consistent, against 9 from photoemission on oxides and GaN: 7% off on average (our mark is 10%), and 3 are too large in size; the changes between them are 71% off (mark 50%), and 24 of 27 go the right way. This missed our marks. A search with twice the effort, from another seed, found a lower form, by over 0.02 J/m², in 3 of 34 films with an ending or moved ions that keep their phase. The largest gain was 0.09 J/m², or 8% of their mean surface energy. The records give the forms so found, but a film with no such start may have missed as much. With hydrogen on the faces, the levels depend on which of several nearly tied arrangements is lowest. In 33 of our first 94 watered films with several forms, those within 0.1 eV of each other differed by over 0.5 eV in the vacuum's step, and by up to 1.9 eV, or 30% of an ionisation energy. One-shot gaps are wider than self-consistent ones by 10% in TiO2, 32% in CeO2, and within 5% of them in our other compounds that had both."}], "members": [{"member": "nothing", "note": "It has left its phase, as it was cut.", "r²SCAN+rVV10": 3.99, "one-shot HSE06": 5.19, "HSE06": 5.06}, {"member": "1 × (F⁻ added on the polarisation's positive face and O replaced by F on its negative one)", "r²SCAN+rVV10": 3.53, "one-shot HSE06": 4.77, "HSE06": 4.67}, {"member": "1 × (OH⁻ added on the polarisation's positive face and H⁺ added on its negative one)", "r²SCAN+rVV10": 3.59, "one-shot HSE06": 4.85, "HSE06": 4.76}], "agreement": {"margin": 0.05, "all methods": {"on_each_member's_sign": {"agree": 3, "disagree": 0}, "on_each_pair's_order": {"agree": 3, "disagree": 0}}, "one-shot HSE06 against r²SCAN+rVV10": {"on_each_member's_sign": {"agree": 3, "disagree": 0}, "on_each_pair's_order": {"agree": 3, "disagree": 0}, "mean_difference": 1.23, "mean_absolute_difference_as_percent_of_the_mean_size": 33.3, "mean_absolute_difference_in_changes_between_members_as_percent_of_their_mean_size": 13.0}, "HSE06 against r²SCAN+rVV10": {"on_each_member's_sign": {"agree": 3, "disagree": 0}, "on_each_pair's_order": {"agree": 3, "disagree": 0}, "mean_difference": 1.13, "mean_absolute_difference_as_percent_of_the_mean_size": 30.4, "mean_absolute_difference_in_changes_between_members_as_percent_of_their_mean_size": 21.7}}}, {"quantity": "the crystal's ionisation energy through the film's faces, as their mean, in eV", "methods_and_checks": [{"for": ["nothing"], "about": "Single points, in VASP unless another code is named, on r²SCAN+rVV10 structures that the learned potential PET-MAD searched, at 0 K with static nuclei. One-shot HSE06 is HSE06's energy and levels on r²SCAN+rVV10's orbitals, without self-consistency. The crystals' ionisation energies in HSE06, one-shot or self-consistent, against 9 from photoemission on oxides and GaN: 7% off on average (our mark is 10%), and 3 are too large in size; the changes between them are 71% off (mark 50%), and 24 of 27 go the right way. This missed our marks. A search with twice the effort, from another seed, found a lower form, by over 0.02 J/m², in 0 of 40 bare films that keep their phase. The largest gain was 0.00 J/m², or 0% of their mean surface energy. The records give the forms so found, but a film with no such start may have missed as much. One-shot gaps are wider than self-consistent ones by 10% in TiO2, 32% in CeO2, and within 5% of them in our other compounds that had both."}, {"for": ["1 × (F⁻ added on the polarisation's positive face and O replaced by F on its negative one)"], "about": "Single points, in VASP unless another code is named, on r²SCAN+rVV10 structures that the learned potential PET-MAD searched, at 0 K with static nuclei. One-shot HSE06 is HSE06's energy and levels on r²SCAN+rVV10's orbitals, without self-consistency. The crystals' ionisation energies in HSE06, one-shot or self-consistent, against 9 from photoemission on oxides and GaN: 7% off on average (our mark is 10%), and 3 are too large in size; the changes between them are 71% off (mark 50%), and 24 of 27 go the right way. This missed our marks. A search with twice the effort, from another seed, found a lower form, by over 0.02 J/m², in 3 of 34 films with an ending or moved ions that keep their phase. The largest gain was 0.09 J/m², or 8% of their mean surface energy. The records give the forms so found, but a film with no such start may have missed as much. One-shot gaps are wider than self-consistent ones by 10% in TiO2, 32% in CeO2, and within 5% of them in our other compounds that had both."}, {"for": ["1 × (OH⁻ added on the polarisation's positive face and H⁺ added on its negative one)"], "about": "Single points, in VASP unless another code is named, on r²SCAN+rVV10 structures that the learned potential PET-MAD searched, at 0 K with static nuclei. One-shot HSE06 is HSE06's energy and levels on r²SCAN+rVV10's orbitals, without self-consistency. The crystals' ionisation energies in HSE06, one-shot or self-consistent, against 9 from photoemission on oxides and GaN: 7% off on average (our mark is 10%), and 3 are too large in size; the changes between them are 71% off (mark 50%), and 24 of 27 go the right way. This missed our marks. A search with twice the effort, from another seed, found a lower form, by over 0.02 J/m², in 3 of 34 films with an ending or moved ions that keep their phase. The largest gain was 0.09 J/m², or 8% of their mean surface energy. The records give the forms so found, but a film with no such start may have missed as much. With hydrogen on the faces, the levels depend on which of several nearly tied arrangements is lowest. In 33 of our first 94 watered films with several forms, those within 0.1 eV of each other differed by over 0.5 eV in the vacuum's step, and by up to 1.9 eV, or 30% of an ionisation energy. One-shot gaps are wider than self-consistent ones by 10% in TiO2, 32% in CeO2, and within 5% of them in our other compounds that had both."}], "members": [{"member": "nothing", "note": "It has left its phase, as it was cut."}, {"member": "1 × (F⁻ added on the polarisation's positive face and O replaced by F on its negative one)", "r²SCAN+rVV10": 7.34, "one-shot HSE06": 8.08, "HSE06": 8.07}, {"member": "1 × (OH⁻ added on the polarisation's positive face and H⁺ added on its negative one)", "r²SCAN+rVV10": 6.92, "one-shot HSE06": 7.66, "HSE06": 7.64}], "agreement": {"margin": 0.05, "all methods": {"on_each_member's_sign": {"agree": 2, "disagree": 0}, "on_each_pair's_order": {"agree": 1, "disagree": 0}}, "one-shot HSE06 against r²SCAN+rVV10": {"on_each_member's_sign": {"agree": 2, "disagree": 0}, "on_each_pair's_order": {"agree": 1, "disagree": 0}, "mean_difference": 0.74, "mean_absolute_difference_as_percent_of_the_mean_size": 10.4, "mean_absolute_difference_in_changes_between_members_as_percent_of_their_mean_size": 0.0}, "HSE06 against r²SCAN+rVV10": {"on_each_member's_sign": {"agree": 2, "disagree": 0}, "on_each_pair's_order": {"agree": 1, "disagree": 0}, "mean_difference": 0.725, "mean_absolute_difference_as_percent_of_the_mean_size": 10.2, "mean_absolute_difference_in_changes_between_members_as_percent_of_their_mean_size": 2.4}}}, {"quantity": "the mean surface stress, in N/m", "methods_and_checks": [{"for": ["nothing"], "about": "Single points, in VASP unless another code is named, on r²SCAN+rVV10 structures that the learned potential PET-MAD searched, at 0 K with static nuclei. One-shot HSE06 is HSE06's energy and levels on r²SCAN+rVV10's orbitals, without self-consistency. It hasn't been checked against measurements. A search with twice the effort, from another seed, found a lower form, by over 0.02 J/m², in 0 of 40 bare films that keep their phase. The largest gain was 0.00 J/m², or 0% of their mean surface energy. The records give the forms so found, but a film with no such start may have missed as much."}, {"for": ["1 × (F⁻ added on the polarisation's positive face and O replaced by F on its negative one)", "1 × (OH⁻ added on the polarisation's positive face and H⁺ added on its negative one)"], "about": "Single points, in VASP unless another code is named, on r²SCAN+rVV10 structures that the learned potential PET-MAD searched, at 0 K with static nuclei. One-shot HSE06 is HSE06's energy and levels on r²SCAN+rVV10's orbitals, without self-consistency. It hasn't been checked against measurements. A search with twice the effort, from another seed, found a lower form, by over 0.02 J/m², in 3 of 34 films with an ending or moved ions that keep their phase. The largest gain was 0.09 J/m², or 8% of their mean surface energy. The records give the forms so found, but a film with no such start may have missed as much."}], "members": [{"member": "nothing", "note": "It has left its phase, as it was cut."}, {"member": "1 × (F⁻ added on the polarisation's positive face and O replaced by F on its negative one)", "r²SCAN+rVV10": 0.58}, {"member": "1 × (OH⁻ added on the polarisation's positive face and H⁺ added on its negative one)", "r²SCAN+rVV10": 0.65}]}, {"quantity": "the vacuum's level beside the polarisation's negative face, over that beside its positive one, in eV", "methods_and_checks": [{"for": ["nothing"], "about": "Single points, in VASP unless another code is named, on r²SCAN+rVV10 structures that the learned potential PET-MAD searched, at 0 K with static nuclei. One-shot HSE06 is HSE06's energy and levels on r²SCAN+rVV10's orbitals, without self-consistency. It hasn't been checked against measurements. A search with twice the effort, from another seed, found a lower form, by over 0.02 J/m², in 0 of 40 bare films that keep their phase. The largest gain was 0.00 J/m², or 0% of their mean surface energy. The records give the forms so found, but a film with no such start may have missed as much."}, {"for": ["1 × (F⁻ added on the polarisation's positive face and O replaced by F on its negative one)"], "about": "Single points, in VASP unless another code is named, on r²SCAN+rVV10 structures that the learned potential PET-MAD searched, at 0 K with static nuclei. One-shot HSE06 is HSE06's energy and levels on r²SCAN+rVV10's orbitals, without self-consistency. It hasn't been checked against measurements. A search with twice the effort, from another seed, found a lower form, by over 0.02 J/m², in 3 of 34 films with an ending or moved ions that keep their phase. The largest gain was 0.09 J/m², or 8% of their mean surface energy. The records give the forms so found, but a film with no such start may have missed as much."}, {"for": ["1 × (OH⁻ added on the polarisation's positive face and H⁺ added on its negative one)"], "about": "Single points, in VASP unless another code is named, on r²SCAN+rVV10 structures that the learned potential PET-MAD searched, at 0 K with static nuclei. One-shot HSE06 is HSE06's energy and levels on r²SCAN+rVV10's orbitals, without self-consistency. It hasn't been checked against measurements. A search with twice the effort, from another seed, found a lower form, by over 0.02 J/m², in 3 of 34 films with an ending or moved ions that keep their phase. The largest gain was 0.09 J/m², or 8% of their mean surface energy. The records give the forms so found, but a film with no such start may have missed as much. With hydrogen on the faces, the levels depend on which of several nearly tied arrangements is lowest. In 33 of our first 94 watered films with several forms, those within 0.1 eV of each other differed by over 0.5 eV in the vacuum's step, and by up to 1.9 eV, or 30% of an ionisation energy."}], "members": [{"member": "nothing", "note": "It has left its phase, as it was cut.", "r²SCAN+rVV10": 0.0, "r²SCAN": 0.0, "PBEsol": 0.0, "LDA": 0.0}, {"member": "1 × (F⁻ added on the polarisation's positive face and O replaced by F on its negative one)", "r²SCAN+rVV10": 1.13, "r²SCAN": 1.13, "PBEsol": 1.05, "LDA": 1.06}, {"member": "1 × (OH⁻ added on the polarisation's positive face and H⁺ added on its negative one)", "r²SCAN+rVV10": 0.07, "r²SCAN": 0.07, "PBEsol": 0.03, "LDA": 0.02}], "agreement": {"margin": 0.05, "all methods": {"on_each_member's_sign": {"agree": 1, "disagree": 0, "too_close_to_tell": 2}, "on_each_pair's_order": {"agree": 2, "disagree": 0, "too_close_to_tell": 1}}, "r²SCAN against r²SCAN+rVV10": {"on_each_member's_sign": {"agree": 2, "disagree": 0, "too_close_to_tell": 1}, "on_each_pair's_order": {"agree": 3, "disagree": 0}, "mean_difference": 0.0, "mean_absolute_difference_as_percent_of_the_mean_size": 0.0, "mean_absolute_difference_in_changes_between_members_as_percent_of_their_mean_size": 0.0}, "PBEsol against r²SCAN+rVV10": {"on_each_member's_sign": {"agree": 1, "disagree": 0, "too_close_to_tell": 2}, "on_each_pair's_order": {"agree": 2, "disagree": 0, "too_close_to_tell": 1}, "mean_difference": -0.04, "mean_absolute_difference_as_percent_of_the_mean_size": 10.0, "mean_absolute_difference_in_changes_between_members_as_percent_of_their_mean_size": 7.1}, "LDA against r²SCAN+rVV10": {"on_each_member's_sign": {"agree": 1, "disagree": 0, "too_close_to_tell": 2}, "on_each_pair's_order": {"agree": 2, "disagree": 0, "too_close_to_tell": 1}, "mean_difference": -0.04, "mean_absolute_difference_as_percent_of_the_mean_size": 10.0, "mean_absolute_difference_in_changes_between_members_as_percent_of_their_mean_size": 6.2}}}, {"quantity": "the polar shift in the film's middle, as a percentage of the crystal's", "methods_and_checks": [{"for": ["nothing"], "about": "Single points, in VASP unless another code is named, on r²SCAN+rVV10 structures that the learned potential PET-MAD searched, at 0 K with static nuclei. One-shot HSE06 is HSE06's energy and levels on r²SCAN+rVV10's orbitals, without self-consistency. It hasn't been checked against measurements. A search with twice the effort, from another seed, found a lower form, by over 0.02 J/m², in 0 of 40 bare films that keep their phase. The largest gain was 0.00 J/m², or 0% of their mean surface energy. The records give the forms so found, but a film with no such start may have missed as much."}, {"for": ["1 × (F⁻ added on the polarisation's positive face and O replaced by F on its negative one)"], "about": "Single points, in VASP unless another code is named, on r²SCAN+rVV10 structures that the learned potential PET-MAD searched, at 0 K with static nuclei. One-shot HSE06 is HSE06's energy and levels on r²SCAN+rVV10's orbitals, without self-consistency. It hasn't been checked against measurements. A search with twice the effort, from another seed, found a lower form, by over 0.02 J/m², in 3 of 34 films with an ending or moved ions that keep their phase. The largest gain was 0.09 J/m², or 8% of their mean surface energy. The records give the forms so found, but a film with no such start may have missed as much."}, {"for": ["1 × (OH⁻ added on the polarisation's positive face and H⁺ added on its negative one)"], "about": "Single points, in VASP unless another code is named, on r²SCAN+rVV10 structures that the learned potential PET-MAD searched, at 0 K with static nuclei. One-shot HSE06 is HSE06's energy and levels on r²SCAN+rVV10's orbitals, without self-consistency. It hasn't been checked against measurements. A search with twice the effort, from another seed, found a lower form, by over 0.02 J/m², in 3 of 34 films with an ending or moved ions that keep their phase. The largest gain was 0.09 J/m², or 8% of their mean surface energy. The records give the forms so found, but a film with no such start may have missed as much. With hydrogen on the faces, the levels depend on which of several nearly tied arrangements is lowest. In 33 of our first 94 watered films with several forms, those within 0.1 eV of each other differed by over 0.5 eV in the vacuum's step, and by up to 1.9 eV, or 30% of an ionisation energy."}], "members": [{"member": "nothing", "note": "It has left its phase, as it was cut."}, {"member": "1 × (F⁻ added on the polarisation's positive face and O replaced by F on its negative one)", "r²SCAN+rVV10": 116.0}, {"member": "1 × (OH⁻ added on the polarisation's positive face and H⁺ added on its negative one)", "r²SCAN+rVV10": 114.0}]}]}